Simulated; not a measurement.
{"property": "adsorption energy", "adsorbate": "Mo(NtBu)2(NMe2)2", "adsorbate_name": "bis(tert-butylimido)bis(dimethylamido)molybdenum", "adsorbate_formula": "C12H30MoN4", "surface": "bare β-Mo₂N(001)", "series": ["Adsorption of compounds of Mo on bare β-Mo₂N(001), changing the ligands"], "definition": "The energy of the slab with one adsorbate, less those of the relaxed clean slab and the free adsorbate, so that a negative one means binding. It has no zero-point, thermal or spin–orbit term.", "method": "Plane-wave PAW DFT, with a dipole correction and Gaussian smearing of 0.2 eV, extrapolated to none. r²SCAN+rVV10 relaxed the slabs at a cutoff of 570 eV with a shifted 2×2 mesh, and their energies are single points with a Γ-centred 3×3 mesh. rev-vdW-DF2 and vdW-DF2 each relaxed the lowest structure and its references again, with no search of its own (so a looser form may be lower in it) and with the slab scaled to its own lattice, at 510 eV (570 for vdW-DF2). The free adsorbate is in a box, at Γ with 0.01 eV of smearing, relaxed from a conformer that the learned potential OrbMol chose. The DFT code's cutoffs are the middle of a smooth edge, and its single points have its search for lower electronic states. The slab's runs have no spin, though r²SCAN+rVV10 would lower the clean one's free energy at this smearing by 0.04 eV by making it magnetic, which is probably an artefact.", "slab": "The slab was cut from the bulk crystal, with 4 atomic layers. The lowest 2 are held at the bulk's places. The best arrangements from annealing with the learned potential PET-MAD-S were at most 0.01 eV lower in DFT. Its cell has 64 Mo and 32 N, and one adsorbate on one side, which is 0.69 per nm².", "search": "The learned potential PET-MAD with D3 and another learned potential proposed poses from 240 starts and 48 further moves. DFT took a few steps in 7 trials, and went on to relax 2. The search was for the whole molecule, and didn't look for its reactions, whose products may lie much lower. Starts were put in contact, so a barrier may lie between the gas and a structure here.", "known_errors": "Against 5 measured energies of small molecules on RuO₂, IrO₂ and TiN, r²SCAN+rVV10 failed our check. It missed them by 0.47 eV on average (41% of their mean), mostly binding too strongly. The other methods' errors in the energies were 31% in rev-vdW-DF2, 17% in vdW-DF2 and 36% in RPBE. None of those adsorbates had Mo. Against the RPA on its own structures, on Cu, Ru, Mo and TiN, r²SCAN+rVV10 bound molecules more strongly by 0.42 eV on average (44%, in 38 cases), and atoms and radicals by 0.45 eV (12%, in 17). rev-vdW-DF2 did so by 21% and 13%. In 70 random cases, two searches that were at least as thorough as this one differed by over 0.05 eV in five (by up to 1.2 eV, or about 50%), and in a sixth only one of them found a minimum with the molecule whole. So a lower structure is missed in a few per cent or more. In 25 cases, 1.3 to 2 times the area moved the energy by 0.02 eV on average (1%), and 0.19 at most. On ten metallic faces two more held layers moved CO's and O's energies by 0.06 eV on average (2%), and by 0.13 at most.", "notes": ["The energies here count from a higher, metastable form."], "adsorption_energy_eV": {"r²SCAN+rVV10": -5.77, "rev-vdW-DF2": -5.05, "vdW-DF2": -3.4}, "agreement": "The 3 functionals agree on the sign. They span 2.37 eV, or 41% of r²SCAN+rVV10's value.", "log10_of_the_desorption_rate_per_s": {"about": "Only an estimate, which takes the binding energy for the barrier. Its prefactor of 1e16 per second is assumed, and could be off by two or three powers of ten. Each 0.1 eV of error in the energy is about another, and r²SCAN+rVV10 mostly binds too strongly, so the true rate is probably higher, and may lie outside the range. A reaction may come first.", "150 °C": {"r²SCAN+rVV10": -53, "range_over_the_functionals": [-53, -24]}, "300 °C": {"r²SCAN+rVV10": -35, "range_over_the_functionals": [-35, -14]}}, "in_r²SCAN+rVV10": {"geometry": {"about": "A bond here is a distance within 0.4 Å of the sum of two covalent radii, or 0.3 Å with H.", "binding": "4 of its N are each bonded to 1 Mo of the surface; its Mo is bonded to 1 Mo of the surface.", "bonds_to_the_surface": {"adsorbate N (which had bonds to 1 C and 1 Mo) to surface Mo (which had 3 N among its neighbours)": {"ang": [2.02, 2.02], "bond_index_ICOBI": [0.82, 0.82]}, "adsorbate Mo (which had bonds to 4 N) to surface Mo (which had 2 N among its neighbours)": {"ang": [2.9], "bond_index_ICOBI": [0.4]}, "adsorbate N (which had bonds to 2 C and 1 Mo) to surface Mo (which had 2 N among its neighbours)": {"ang": [2.18, 2.19], "bond_index_ICOBI": [0.5, 0.48]}}, "height_of_its_lowest_Mo_over_the_outermost_Mo_and_N_ang": 1.89, "its_most_changed_bonds_free_and_adsorbed_ang": {"Mo–N": [[1.969, 2.245], [1.969, 2.215], [1.756, 1.991], [1.756, 1.99]], "C–N": [[1.438, 1.476], [1.438, 1.474], [1.447, 1.461], [1.447, 1.461]], "C–H": [[1.1, 1.117], [1.1, 1.116], [1.091, 1.105], [1.091, 1.104]]}, "largest_move_in_the_slab_but_for_H_ang": {"N": 0.25}, "shortest_distance_to_its_periodic_images_ang": 4.32}, "parts_of_the_energy_eV": {"straining_the_slab": 1.28, "straining_the_adsorbate": 6.39, "between_its_periodic_images_without_the_slab": -0.03, "joining_the_two_in_those_shapes": -13.41}, "rVV10's_term_within_the_whole_eV": -1.86, "bader_charges_e": {"net_on_the_adsorbate's_atoms": -1.49, "at_its_closest_bonds_before_and_after": {"adsorbate N (which had bonds to 1 C and 1 Mo)": [-1.16, -1.2], "surface Mo (which had 3 N among its neighbours)": [0.94, 1.19], "adsorbate Mo (which had bonds to 4 N)": [2.28, 1.4], "adsorbate N (which had bonds to 2 C and 1 Mo)": [-1.19, -1.16]}}, "dipole_of_the_free_adsorbate_debye": 0.07, "work_function_clean_and_covered_eV": [3.79, 2.82], "d_band_centre_of_the_clean_site_from_the_fermi_level_eV": {"Mo": -0.35}, "structure": {"about": "In Å, from the slab's nearest atom, with z along the outward normal.", "cell_ang": [[12.014, 0.0, 0.0], [0.0, 12.014, 0.0], [0.0, 0.0, 30.0]], "adsorbate": ["Mo -1.37 1.50 1.86", "C -2.81 3.34 4.42", "C -3.44 3.69 3.07", "C -3.35 5.21 2.83", "C -4.96 3.41 3.15", "N -2.77 2.91 2.01", "H -1.75 3.60 4.44", "H -2.91 2.27 4.61", "H -3.31 3.87 5.24", "H -3.86 5.44 1.87", "H -3.91 5.75 3.59", "H -2.35 5.62 2.82", "H -5.19 2.45 3.60", "H -5.41 3.45 2.15", "H -5.44 4.18 3.75", "C 0.38 0.00 4.44", "C 0.79 -0.60 3.08", "C 2.31 -0.48 2.91", "C 0.53 -2.12 3.12", "N 0.03 0.09 2.02", "H 0.61 1.07 4.47", "H -0.70 -0.13 4.59", "H 0.90 -0.49 5.26", "H 2.59 -0.88 1.92", "H 2.70 0.53 3.02", "H 2.82 -1.10 3.64", "H -0.46 -2.38 3.49", "H 1.27 -2.61 3.76", "H 0.66 -2.54 2.11", "C -2.60 -1.35 2.63", "N -2.94 -0.06 2.05", "C -4.23 0.30 2.64", "H -3.40 -2.09 2.40", "H -1.67 -1.71 2.24", "H -2.54 -1.29 3.73", "H -4.97 -0.49 2.41", "H -4.58 1.24 2.24", "H -4.15 0.36 3.73", "C 1.56 2.76 2.48", "N 0.22 3.07 1.99", "C -0.06 4.40 2.50", "H 1.86 1.78 2.15", "H 1.61 2.81 3.58", "H 2.29 3.52 2.11", "H -1.05 4.71 2.20", "H 0.69 5.13 2.10", "H 0.03 4.45 3.59"], "nearest_atoms_of_the_slab": ["Mo 0.00 0.00 0.00", "Mo -2.85 2.88 0.00", "Mo -2.90 -0.02 -0.14", "Mo 0.08 2.94 -0.19", "N -1.42 -1.61 0.01", "N -4.48 1.46 0.01", "N 1.65 1.46 -0.09", "N -1.40 4.53 -0.07", "Mo -2.90 5.96 -0.26", "Mo 3.09 -0.03 -0.27", "Mo 3.17 3.03 -0.16", "Mo 0.09 -3.05 -0.26", "Mo 0.16 6.03 -0.16", "Mo -5.92 2.96 -0.26", "N -4.44 7.47 0.16", "N 4.60 -1.56 0.17", "Mo -5.98 -0.07 -0.17", "Mo -2.94 -3.10 -0.17", "Mo -5.89 5.97 -0.16", "N 1.64 -4.52 0.18", "N -7.38 4.51 0.18", "Mo 3.09 -3.02 -0.16", "Mo 3.10 5.98 -0.25", "Mo -5.91 -3.04 -0.25", "Mo -1.41 1.46 -1.92"]}}, "as_the_other_functionals_relaxed_it": {"rev-vdW-DF2": {"lattice_longer_by_percent": 0.3, "binding": "4 of its N are each bonded to 1 Mo of the surface.", "bond_from_its_N_to_Mo_ang": 2.03}, "vdW-DF2": {"lattice_longer_by_percent": 2.9, "binding": "4 of its N are each bonded to 1 Mo of the surface.", "bond_from_its_N_to_Mo_ang": 2.06}}, "orbital_levels_from_the_vacuum_eV": {"about": "An empty level within 1.2 eV of the vacuum is left out.", "r²SCAN+rVV10": {"free_adsorbate": {"highest_filled": -4.57}}}, "runs_below": "They are those on the slab with its adsorbate, and any that ran out of memory. The references' had like inputs, and are left out with their warnings. The first steps were stopped after six on purpose, which the DFT code can call a failure.", "run_times": ["relaxations with a learned potential, and not DFT (143 atoms): 59 s on one shared H100.", "search for poses with the learned potential PET-MAD-S 1.6.0 and D3 (143 atoms): 2,336 s on 16 vCPUs (AMD EPYC).", "r²SCAN+rVV10 first steps from several poses in the DFT code, 2 runs (143 atoms): 1,054 to 1,784 s each on 8 vCPUs (AMD EPYC).", "r²SCAN+rVV10 relaxation, 2 runs (143 atoms): 1,170 to 2,432 s each on 8 vCPUs (AMD EPYC, Intel Xeon).", "r²SCAN+rVV10 single point (143 atoms): 2,361 s on 16 vCPUs (Intel Xeon).", "rev-vdW-DF2 relaxation (143 atoms): 1,204 s on 8 vCPUs (Intel Xeon).", "rev-vdW-DF2 single point (143 atoms): 148 s on 16 vCPUs (Intel Xeon).", "vdW-DF2 relaxation (143 atoms): 1,298 s on 8 vCPUs (AMD EPYC).", "vdW-DF2 single point (143 atoms): 149 s on 16 vCPUs (AMD EPYC).", "run in the DFT code that needed more memory: 26 s on 8 vCPUs (AMD EPYC)."]}